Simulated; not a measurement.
{"material": "amorphous SiO₂/largely crystalline HfO₂ with an oxide layer of 75% Nd and 25% Dy", "family": "dipole layers between amorphous silica and largely crystalline hafnia", "design": {"dopant": "Dy", "codopant": "Nd", "share": 75}, "added_cations_1e14_per_cm2": {"Dy": 1.81, "Nd": 5.44}, "method": "Learned potentials made this structure. NEP89 quenched the two films, and PET-MAD relaxed them, and then, with every mass set to 25 u, melted the middle of the stack at 5000 K, held it at 3200 K for 4.5 ps, cooled it to 1400 K in 9 ps and then to 100 K, and relaxed it. r²SCAN in our DFT code at 500 eV (PAW, Γ point, dipole correction) then relaxed it for up to 12 steps, towards 0.12 eV/Å. Atoms tagged 0 stayed where the potentials put them, and those tagged 2 moved as one body. The undoped stacks' and crystalline oxides' values were calculated beforehand in our DFT code, with the same PAW files. A threshold shift is the vacuum step of a blank, which is the same stack with a layer of HfO₂, less this stack's. The learned potential is poor for open 4f shells, so it melted Y in place of Dy, and only the DFT relaxation tells the two apart. There Dy is trivalent, with its 4f electrons held in the core, so their levels are left out of the gap. The learned potential is poor for open 4f shells, so it melted La in place of Nd, and only the DFT relaxation tells the two apart. There Nd is trivalent, with its 4f electrons held in the core, so their levels are left out of the gap.", "check_against_measurements": "This method missed its check: for six elements, differences between mean shifts were 0.32 V off, where 0.25 was allowed and predicting no change gives 0.44. That supports a large change's direction, and not its size. The other quantities are unchecked. Measured with Dy alone, in other stacks: about −0.25 V from a 1 nm cap, of which an unknown share reached the interface (Van Elshocht et al., Journal of Vacuum Science and Technology B 27, 209, 2009). No measured shift was compared for Nd.", "limits": "There is no silicon channel, gate metal or fixed charge, and the layer was put at the interface by hand. The potentials have no explicit long-range electrostatics. PET-MAD's energies favour large dipoles more than r²SCAN's do, so it probably exaggerates differences between layers. The slab's free faces can set its gap. The melt's height is fixed by an assumed volume for each oxide, which the added thickness mostly repeats.", "note": "This is one small glass. Its step scatters from glass to glass by 0.6 to 1.2 V, depending on the layer, so only the mean of many is a prediction. A state's shares are as our DFT code divides it among the atoms, and another division would give other shares.", "caution": "Some of these results are doubtful; see the notes after them.", "zero_of_the_shifts": "The blank only adds HfO₂ to HfO₂, which should shift nothing, yet its vacuum step lies 0.26 ± 0.05 V from that of the stack with no layer, for an unknown cause. So the zero of these shifts is unsure by about that much, and those from the blank were mostly more negative than the measured ones.", "threshold_shift_of_all_cells_V": {"mean": -0.584, "standard_error": 0.072, "cells": 128, "mean_from_the_stack_with_no_layer": -0.319}, "r2SCAN": {"vacuum_step_hafnia_less_silica_eV": -1.319, "slab_gap_eV": 3.908, "highest_filled_state_shares": {"O": 0.94, "Si": 0.02, "Hf": 0.0, "Nd": 0.03, "Dy": 0.01}, "lowest_empty_state_shares": {"O": 0.4, "Si": 0.0, "Hf": 0.6, "Nd": 0.0, "Dy": 0.0}, "threshold_shift_V": -0.586, "largest_force_left_eV_per_angstrom": 0.113, "dopants": {"Dy": {"effective_coordination_number": 4.64, "oxygen_bond_angstrom": 2.217, "share_of_its_oxygens_on_Si": 0.4, "share_of_its_oxygens_on_Hf": 0.3}, "Nd": {"effective_coordination_number": 4.98, "oxygen_bond_angstrom": 2.35, "share_of_its_oxygens_on_Si": 0.39, "share_of_its_oxygens_on_Hf": 0.48}}, "Si_O_Si_bridges": 42, "oxygens_on_one_Si": 11, "O_O_bonds": 0}, "structure_from_the_learned_potentials": {"cell_angstrom": [10.5, 10.5, 30.0], "elements": "O O O O O Si O Si O O O O Si O Si O Si O Si O O O O Si O Si Si Si O Si O O O Si O Si Si O Si Si O O Si O O Si O Si O O O O O O O Si Si O O O O Si O O O O O O Si O O Si O Hf O O O O Hf Hf O O Hf O O Hf O O Hf O Hf O O O O O Hf O Hf O O O O O O O Hf O O O Hf Hf Hf O O Hf O Hf Hf O O O Hf Hf Hf O O O O O O Hf Hf Hf O O Hf O O O O O O Hf O O O O O Nd O Nd Nd O Nd O Nd O Dy O O O Nd Dy", "tags": "00010111010101100110000000010110111000000010110111001100010111111011110112222121121122112121222212112222122121122112121222111122211211121111121211111111111111111111", "positions_angstrom": [[1.98, 3.914, 8.206], [7.871, 2.614, 8.324], [5.545, 5.747, 6.828], [4.724, 7.562, 10.291], [4.013, 0.08, 6.248], [0.076, 3.228, 13.284], [3.338, 2.632, 10.525], [9.657, 5.246, 11.324], [9.98, 6.447, 5.446], [5.844, 3.312, 10.802], [4.756, 4.007, 8.595], [3.034, 9.773, 10.822], [0.583, 4.335, 8.935], [6.493, 9.417, 10.651], [3.252, 10.08, 12.433], [0.914, 9.46, 9.185], [7.845, 2.907, 6.709], [9.886, 4.637, 12.798], [2.033, 10.468, 9.763], [8.814, 4.104, 6.187], [8.344, 1.584, 5.873], [6.611, 7.559, 8.505], [1.002, 4.284, 5.792], [5.262, 9.753, 6.864], [1.362, 9.98, 6.671], [8.335, 0.04, 6.396], [10.143, 5.045, 6.286], [8.789, 0.814, 12.198], [5.351, 8.254, 6.24], [7.793, 5.755, 16.383], [9.486, 1.993, 13.134], [2.798, 0.661, 8.499], [7.108, 3.771, 13.152], [6.348, 9.719, 12.277], [1.28, 3.146, 12.201], [9.176, 7.733, 6.084], [5.084, 4.227, 7.026], [10.095, 8.07, 7.381], [2.203, 3.553, 6.618], [0.196, 9.522, 7.736], [6.27, 3.27, 6.458], [4.989, 9.603, 8.451], [2.21, 2.052, 11.529], [9.394, 0.018, 7.651], [8.663, 1.484, 10.681], [4.414, 3.74, 10.127], [2.123, 1.965, 6.313], [4.619, 6.363, 11.36], [7.2, 0.605, 12.676], [3.828, 5.126, 10.695], [6.756, 10.362, 6.735], [8.835, 9.25, 5.467], [2.413, 9.16, 13.393], [9.438, 9.885, 12.352], [10.26, 2.956, 9.108], [2.582, 0.539, 6.9], [6.294, 7.138, 6.957], [4.278, 7.735, 15.597], [7.734, 7.048, 6.276], [9.012, 6.397, 17.225], [8.357, 4.146, 10.674], [6.825, 4.24, 11.684], [6.169, 5.75, 11.679], [9.087, 6.687, 11.442], [1.264, 1.127, 10.593], [10.331, 5.324, 7.889], [2.881, 1.16, 12.68], [0.459, 5.07, 10.365], [8.765, 2.698, 9.664], [4.84, 10.049, 12.711], [3.7, 4.014, 6.209], [5.726, 8.561, 9.496], [7.245, 7.541, 19.054], [1.905, 7.379, 23.026], [5.402, 0.696, 24.554], [0.154, 1.01, 22.728], [5.401, 3.503, 24.492], [2.007, 4.908, 20.487], [8.905, 2.129, 23.021], [5.434, 1.093, 18.924], [1.872, 9.062, 16.412], [1.902, 0.697, 24.549], [3.798, 3.88, 20.426], [5.362, 10.165, 20.522], [5.406, 8.756, 24.5], [5.405, 7.38, 23.031], [1.85, 2.167, 17.243], [1.931, 10.215, 20.703], [3.655, 10.045, 24.126], [1.977, 7.63, 20.764], [0.156, 10.047, 24.124], [10.366, 7.996, 14.784], [3.654, 1.011, 22.734], [8.905, 5.944, 24.551], [5.4, 5.943, 24.554], [7.158, 8.788, 22.549], [1.863, 1.271, 19.061], [0.154, 6.263, 22.732], [8.825, 1.066, 18.87], [1.872, 5.508, 16.979], [1.903, 5.943, 24.547], [3.654, 6.264, 22.731], [1.901, 3.504, 24.487], [7.154, 6.264, 22.739], [5.152, 1.018, 16.913], [3.648, 3.533, 22.537], [0.152, 4.792, 24.116], [5.334, 7.62, 20.825], [0.154, 8.784, 22.546], [0.174, 5.216, 18.956], [0.131, 3.79, 20.457], [3.65, 4.793, 24.118], [5.403, 2.129, 23.025], [7.093, 10.335, 18.753], [5.677, 4.934, 20.263], [7.156, 10.046, 24.13], [9.004, 0.88, 16.925], [1.903, 2.128, 23.018], [7.137, 9.078, 20.408], [1.907, 8.754, 24.495], [8.903, 3.505, 24.49], [0.149, 3.534, 22.533], [1.959, 6.28, 18.916], [5.42, 6.528, 18.99], [0.25, 9.128, 20.432], [9.024, 7.679, 20.933], [7.152, 3.538, 22.539], [7.154, 1.014, 22.74], [8.906, 8.756, 24.503], [3.781, 5.232, 18.75], [3.517, 10.483, 18.784], [7.152, 4.794, 24.123], [7.175, 3.534, 20.48], [3.612, 9.056, 20.403], [3.807, 7.836, 18.655], [8.909, 0.697, 24.551], [9.093, 6.559, 19.248], [1.839, 2.43, 20.785], [5.42, 2.404, 20.901], [8.888, 2.387, 20.918], [10.412, 2.551, 18.919], [3.663, 8.787, 22.544], [8.92, 10.139, 20.457], [8.905, 7.383, 23.032], [7.126, 2.429, 18.799], [0.227, 7.802, 18.826], [3.95, 6.713, 12.761], [8.13, 4.16, 16.169], [3.819, 2.565, 18.944], [6.855, 2.505, 15.115], [6.807, 8.449, 13.144], [5.566, 6.33, 14.413], [10.177, 9.206, 16.696], [8.672, 4.901, 20.32], [2.082, 7.397, 14.67], [0.639, 3.407, 14.747], [3.546, 3.647, 16.812], [5.177, 3.907, 15.246], [8.912, 7.928, 13.201], [0.273, 10.484, 18.784], [6.345, 5.897, 17.197], [7.769, 6.549, 14.967], [10.488, 3.81, 16.85], [3.884, 9.476, 16.795]]}, "structure_after_r2SCAN": {"cell_angstrom": [10.5, 10.5, 30.0], "elements": "O O O O O Si O Si O O O O Si O Si O Si O Si O O O O Si O Si Si Si O Si O O O Si O Si Si O Si Si O O Si O O Si O Si O O O O O O O Si Si O O O O Si O O O O O O Si O O Si O Hf O O O O Hf Hf O O Hf O O Hf O O Hf O Hf O O O O O Hf O Hf O O O O O O O Hf O O O Hf Hf Hf O O Hf O Hf Hf O O O Hf Hf Hf O O O O O O Hf Hf Hf O O Hf O O O O O O Hf O O O O O Nd O Nd Nd O Nd O Nd O Dy O O O Nd Dy", "tags": "00010111010101100110000000010110111000000010110111001100010111111011110112222121121122112121222212112222122121122112121222111122211211121111121211111111111111111111", "positions_angstrom": [[1.98, 3.914, 8.206], [7.871, 2.614, 8.324], [5.545, 5.747, 6.828], [4.795, 7.571, 10.364], [4.013, 0.08, 6.248], [0.21, 3.214, 13.271], [3.416, 2.633, 10.497], [9.765, 5.28, 11.337], [9.98, 6.447, 5.446], [5.938, 3.349, 10.759], [4.756, 4.007, 8.595], [3.225, 9.793, 10.667], [0.583, 4.335, 8.935], [6.603, 9.417, 10.605], [3.425, 10.012, 12.288], [0.914, 9.46, 9.185], [7.845, 2.907, 6.709], [10.005, 4.594, 12.764], [2.074, 10.438, 9.748], [8.814, 4.104, 6.187], [8.344, 1.584, 5.873], [6.611, 7.559, 8.505], [1.002, 4.284, 5.792], [5.262, 9.753, 6.864], [1.362, 9.98, 6.671], [8.335, 0.04, 6.396], [10.143, 5.045, 6.286], [8.878, 0.881, 12.19], [5.351, 8.254, 6.24], [8.397, 5.889, 16.203], [9.57, 2.009, 13.193], [2.798, 0.661, 8.499], [7.351, 3.724, 13.02], [6.538, 9.682, 12.241], [1.409, 3.083, 12.195], [9.176, 7.733, 6.084], [5.084, 4.227, 7.026], [10.095, 8.07, 7.381], [2.203, 3.553, 6.618], [0.196, 9.522, 7.736], [6.27, 3.27, 6.458], [4.989, 9.603, 8.451], [2.346, 1.998, 11.524], [9.394, 0.018, 7.651], [8.687, 1.574, 10.705], [4.482, 3.756, 10.139], [2.123, 1.965, 6.313], [4.736, 6.364, 11.434], [7.308, 0.602, 12.66], [3.933, 5.131, 10.776], [6.756, 10.362, 6.735], [8.835, 9.25, 5.467], [2.441, 9.067, 13.053], [9.629, 10.002, 12.289], [10.26, 2.956, 9.108], [2.582, 0.539, 6.9], [6.294, 7.138, 6.957], [4.885, 7.947, 15.514], [7.734, 7.048, 6.276], [9.686, 6.381, 17.042], [8.43, 4.239, 10.605], [6.943, 4.26, 11.626], [6.308, 5.776, 11.678], [9.296, 6.75, 11.526], [1.352, 1.069, 10.644], [10.331, 5.324, 7.889], [3.12, 1.098, 12.609], [0.544, 5.071, 10.358], [8.769, 2.753, 9.655], [4.992, 9.846, 12.677], [3.7, 4.014, 6.209], [5.75, 8.571, 9.502], [8.017, 8.004, 18.744], [2.704, 7.86, 22.764], [6.202, 1.177, 24.292], [0.954, 1.491, 22.466], [6.201, 3.984, 24.23], [2.804, 5.394, 20.297], [9.705, 2.61, 22.759], [6.231, 1.551, 18.693], [2.74, 9.672, 16.057], [2.702, 1.178, 24.287], [4.579, 4.337, 20.178], [6.146, 10.644, 20.28], [6.206, 9.238, 24.238], [6.205, 7.862, 22.769], [2.57, 2.678, 17.032], [2.719, 10.677, 20.446], [4.455, 10.526, 23.864], [2.734, 8.099, 20.459], [0.956, 10.528, 23.862], [10.856, 8.32, 14.886], [4.454, 1.492, 22.472], [9.705, 6.425, 24.289], [6.2, 6.424, 24.292], [7.958, 9.27, 22.287], [2.679, 1.759, 18.788], [0.954, 6.744, 22.47], [9.598, 1.554, 18.68], [2.549, 5.954, 16.689], [2.703, 6.424, 24.285], [4.454, 6.745, 22.469], [2.7, 3.985, 24.225], [7.954, 6.745, 22.477], [6.044, 1.366, 16.648], [4.448, 4.014, 22.275], [0.952, 5.274, 23.854], [6.146, 8.1, 20.576], [0.954, 9.265, 22.284], [0.994, 5.746, 18.781], [0.911, 4.291, 20.216], [4.45, 5.274, 23.856], [6.203, 2.61, 22.763], [7.887, 10.795, 18.545], [6.438, 5.403, 20.026], [7.955, 10.528, 23.868], [9.718, 1.398, 16.73], [2.703, 2.609, 22.756], [7.932, 9.519, 20.147], [2.707, 9.236, 24.233], [9.703, 3.986, 24.228], [0.949, 4.016, 22.271], [2.728, 6.773, 18.738], [6.189, 6.983, 18.757], [1.019, 9.605, 20.148], [9.806, 8.147, 20.657], [7.952, 4.019, 22.277], [7.954, 1.495, 22.478], [9.706, 9.237, 24.241], [4.506, 5.728, 18.528], [4.314, 10.96, 18.511], [7.952, 5.275, 23.861], [7.963, 4.03, 20.231], [4.407, 9.557, 20.146], [4.605, 8.329, 18.418], [9.709, 1.178, 24.289], [9.871, 7.037, 18.934], [2.647, 2.915, 20.509], [6.206, 2.876, 20.648], [9.666, 2.866, 20.67], [11.138, 3.073, 18.681], [4.463, 9.268, 22.282], [9.71, 10.615, 20.238], [9.705, 7.864, 22.769], [7.898, 2.89, 18.58], [0.939, 8.334, 18.466], [4.19, 6.7, 12.895], [8.728, 4.305, 16.021], [4.633, 3.043, 18.665], [7.392, 2.713, 15.11], [7.177, 8.479, 13.093], [6.11, 6.556, 14.277], [11.081, 10.001, 16.354], [9.452, 5.389, 20.055], [2.656, 7.674, 14.742], [0.84, 3.363, 14.696], [4.193, 4.226, 16.667], [5.79, 4.326, 15.163], [9.388, 8.07, 13.257], [1.053, 11.001, 18.547], [7.005, 6.175, 17.042], [8.346, 6.663, 14.788], [11.108, 4.264, 16.679], [4.743, 9.829, 16.561]]}, "notes_on_the_results": {"known_limit": "Where our DFT code holds a lanthanide's 4f shell in the core, it uses pslibrary's PAW files with an added f projector. That projector was set by agreement with VASP, so a repeat in VASP isn't wholly independent. "}, "run_times": ["melt and quench of 2 cells with the learned potential PET-MAD, 64 runs (164 atoms): 2,217 to 6,336 s each on 4 vCPUs (AMD EPYC, Intel Xeon).", "r²SCAN relaxation in our DFT code, 128 runs (164 atoms): 153 to 1,060 s each on 16 vCPUs (AMD EPYC, Intel Xeon).", "HSE06 single point in our DFT code, 4 runs (164 atoms): 430 to 1,171 s each on 16 vCPUs (AMD EPYC, Intel Xeon)."]}